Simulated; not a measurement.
{"formula": "Cs2LiH3", "space_group": "Cmcm", "property": "band gap", "method": {"name": "HSE06, without phonons or spin–orbit coupling, but for the values that name the coupling", "program": "dft", "known_error": "In our tests on crystals other than halides to which it gave 4 to 6 eV, HSE06 missed 14 measured band gaps by 0.4 eV on average, nearly always too narrow, and 28 edges of absorption by as much, either way."}, "notes": ["HSE06's band edges were sought on its k-mesh, at points where the ground state's bands lie at or near their edges, and where its own levels pointed to a narrower gap. So a place that symmetry doesn't fix is usually taken from those bands, and is only rough.", "Coordinates of k are in the reciprocal axes of the conventional cell."], "values": {"band_gap_eV": 4.02, "gap_type": "indirect", "valence_top_at": "near k = (0, 0, 0.33)", "conduction_bottom_at": "near k = (0.47, 0.5, 0.45)", "least_direct_gap_eV": 4.07, "least_direct_gap_at": "near k = (0.47, 0.5, 0.45)", "band_gap_with_spin_orbit_eV": 4.02}, "structure": {"cell": {"a": 13.979, "b": 6.652, "c": 6.26}, "sites": [["Cs", "8g", 0.147, 0.243, 0.25], ["Li", "4c", 0, 0.8288, 0.25], ["H", "4a", 0, 0, 0], ["H", "8g", 0.126, 0.7075, 0.25]], "relaxed_in": "r²SCAN", "starting_structure": "a calculated one from the Alexandria database"}, "ground_state": {"method": "r²SCAN", "program": "dft", "energy_above_hull_meV_per_atom": 23, "band_gap_eV": 3.44, "magnetic_order": "none"}, "notes_on_the_results": {"notes": ["Spin–orbit coupling doesn't change the gap in r²SCAN on this structure, and so is taken not to change HSE06's."]}, "run_times": {"this_property": ["HSE06 single point with band energies (12 atoms, 3×3×3 k-mesh, bands at 7 k-points): 21 s on 16 vCPUs (Intel Xeon).", "r²SCAN+SOC single point with band energies (12 atoms, 36 k-points, with a search for the band edges over many further k-points): 11 s on 16 vCPUs (Intel Xeon).", "Together these used 8.5 vCPU-minutes.", "Of these, the runs added for a study of the band edges with spin–orbit coupling (methods run: r²SCAN+SOC) used 2.9 vCPU-minutes.", "A calculation may also rest on runs that weren't added for it."]}}